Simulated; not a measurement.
{"formula": "NaBiO3", "space_group": "R-3", "property": "the band gap as a Kohn–Sham gap plus an explicit derivative discontinuity", "method": {"name": "the GLLB-SC potential, starting from the crystal as relaxed in r²SCAN", "program": "GPAW 26.7.0", "run_in": "GLLB-SC", "in_general": "Kuisma and colleagues' potential (2010) models exact exchange, and jumps when an electron is added. It runs self-consistently on the ground state's structure, in any antiferromagnetic order, without spin–orbit coupling. Against measured gaps (Tran and Blaha's list, 2017), at measured cells, ours err by 0.35 eV without bias for 29 common s–p semiconductors. They average 0.8 eV too high for 19 wide-gap insulators, and 0.9 too low for four copper(I) compounds. GPAW gives the levels and the discontinuity, and our own scripts find the band edges. Any check in JDFTx uses pseudopotentials from an atomic solver of our own, since it can't read GPAW's files."}, "structure": {"cell": {"a": 5.586, "c": 15.893}, "sites": [["Na", "6c", 0, 0, 0.1388], ["Bi", "6c", 0, 0, 0.3433], ["O", "18f", 0.0169, 0.3869, 0.9254]], "relaxed_in": "r²SCAN", "starting_structure": "a measured one from the Crystallography Open Database"}, "values": {"band_gap_in_GLLB-SC_in_eV": 3.2, "excess_of_the_least_direct_gap_over_the_band_gap_in_GLLB-SC_in_eV": 0.08}, "notes_on_the_results": {"notes": ["Band gap in GLLB-SC, by GPAW, on the structure that r²SCAN gave: 3.20 eV, indirect, from a point near k = (0.23, −0.14, 0.95) to Γ. The least direct gap is 3.29 eV, at Γ. Here k is in the reciprocal axes of the conventional cell.", "The Kohn–Sham levels lie 2.13 eV apart, and the derivative discontinuity raises the empty ones by 1.08 eV.", "We made the PAW file for Bi afresh with GPAW's generator, in GLLB-SC, on a finer radial grid than the supplied one's and with a weaker filter on the projectors. In GLLB-SC it's untested against an all-electron program.", "Spin–orbit coupling, which is left out, can change a gap with Bi by several tenths of an eV, and usually narrows it.", "Band gap in r²SCAN itself, by our DFT code in the ground state: 1.72 eV, indirect, from a point near k = (0.55, −0.37, 0.37) to Γ."]}, "run_times": {"this_calculation": ["GPAW, GLLB-SC ground state and band-edge search, with the making of its PAW files (10 atoms, 4×4×4 k-mesh): 96 s on 16 vCPUs (AMD EPYC)."]}}